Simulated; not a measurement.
{"material": "amorphous SiO₂/largely crystalline HfO₂ with an oxide layer of 75% Ta and 25% Li", "family": "dipole layers between amorphous silica and largely crystalline hafnia", "design": {"dopant": "Li", "codopant": "Ta", "share": 75}, "added_cations_1e14_per_cm2": {"Li": 1.81, "Ta": 5.44}, "method": "Learned potentials made this structure. NEP89 quenched the two films, and PET-MAD relaxed them, and then, with every mass set to 25 u, melted the middle of the stack at 5000 K, held it at 3200 K for 4.5 ps, cooled it to 1400 K in 9 ps and then to 100 K, and relaxed it. r²SCAN at 500 eV (PAW, Γ point, dipole correction) then relaxed it for up to 12 steps, towards 0.12 eV/Å. Atoms tagged 0 stayed where the potentials put them, and those tagged 2 moved as one body. The undoped stacks' and crystalline oxides' values were calculated beforehand in the DFT code, with the same PAW files. A threshold shift is the vacuum step of a blank, which is the same stack with a layer of HfO₂, less this stack's.", "check_against_measurements": "This method missed its check: for six elements, differences between mean shifts were 0.32 V off, where 0.25 was allowed and predicting no change gives 0.44. That supports a large change's direction, and not its size. The other quantities are unchecked. No measured shift was compared for Li.", "limits": "There is no silicon channel, gate metal or fixed charge, and the layer was put at the interface by hand. The potentials have no explicit long-range electrostatics. PET-MAD's energies favour large dipoles more than r²SCAN's do, so it probably exaggerates differences between layers. The slab's free faces can set its gap. The melt's height is fixed by an assumed volume for each oxide, which the added thickness mostly repeats.", "note": "This is one small glass. Its step scatters from glass to glass by 0.6 to 1.2 V, depending on the layer, so only the mean of many is a prediction. A state's shares are as the DFT code divides it among the atoms, and another division would give other shares.", "zero_of_the_shifts": "The blank only adds HfO₂ to HfO₂, which should shift nothing, yet its vacuum step lies 0.26 ± 0.05 V from that of the stack with no layer, for an unknown cause. So the zero of these shifts is unsure by about that much, and those from the blank were mostly more negative than the measured ones.", "threshold_shift_of_all_cells_V": {"mean": -0.517, "standard_error": 0.08, "cells": 126, "mean_from_the_stack_with_no_layer": -0.257}, "r2SCAN": {"vacuum_step_hafnia_less_silica_eV": -1.243, "slab_gap_eV": 3.515, "highest_filled_state_shares": {"O": 0.95, "Si": 0.0, "Hf": 0.05, "Ta": 0.0, "Li": 0.0}, "lowest_empty_state_shares": {"O": 0.33, "Si": 0.01, "Hf": 0.05, "Ta": 0.61, "Li": 0.0}, "threshold_shift_V": -0.383, "largest_force_left_eV_per_angstrom": 0.091, "dopants": {"Li": {"effective_coordination_number": 3.72, "oxygen_bond_angstrom": 2.001, "share_of_its_oxygens_on_Si": 0.14, "share_of_its_oxygens_on_Hf": 0.86}, "Ta": {"effective_coordination_number": 4.98, "oxygen_bond_angstrom": 1.931, "share_of_its_oxygens_on_Si": 0.31, "share_of_its_oxygens_on_Hf": 0.5}}, "Si_O_Si_bridges": 41, "oxygens_on_one_Si": 14, "O_O_bonds": 0}, "structure_from_the_learned_potentials": {"cell_angstrom": [10.5, 10.5, 29.0], "elements": "O Si O O O O O O O O O O O Si Si Si O O Si Si O O O O Si Si O Si Si O Si O Si O O O O Si O Si Si O O O Si O O O O O Si O O O O O O O Si O Si O Si O O Si Si Si Si O O O O Hf O O O Hf O O O Hf O O Hf O O Hf Hf O O Hf O O O O Hf O O O O Hf Hf O Hf O Hf Hf O Hf O O O Hf O O Hf O O Hf O O O Hf Hf O Hf O O O O Hf Hf O O Hf O O O O O Hf O O O Ta O O Ta O Li Ta Ta O O Ta O O O O O O O Li Ta O O O", "tags": "100110001110111100110010000011100110110001111101011010011110000111001100121121222111221122211111122121222221211212221121221121112212211221112221111111111111111111111111", "positions_angstrom": [[7.443, 8.567, 12.104], [8.002, 7.991, 5.974], [7.133, 3.147, 7.345], [7.827, 6.623, 9.395], [0.811, 6.073, 10.161], [8.863, 3.274, 5.437], [6.727, 7.056, 5.587], [1.797, 2.548, 8.424], [1.351, 8.384, 13.681], [2.345, 3.191, 14.54], [8.58, 5.473, 16.09], [3.029, 1.208, 6.51], [9.774, 9.408, 12.426], [4.837, 10.404, 11.881], [10.155, 5.531, 11.216], [1.759, 7.281, 14.815], [7.755, 9.486, 5.312], [6.931, 1.698, 5.088], [4.656, 5.565, 11.661], [0.417, 9.703, 13.511], [6.109, 5.636, 7.72], [7.339, 0.576, 7.448], [9.016, 4.573, 10.493], [2.779, 5.827, 8.325], [5.842, 5.8, 6.133], [6.678, 1.872, 8.215], [9.803, 2.257, 7.893], [6.895, 0.259, 5.89], [4.253, 8.742, 9.334], [2.448, 5.953, 14.253], [10.038, 5.955, 16.623], [10.271, 7.116, 8.105], [10.006, 3.238, 6.574], [5.055, 9.469, 13.195], [4.313, 4.358, 12.65], [5.298, 10.439, 5.892], [5.728, 5.389, 10.432], [8.6, 2.996, 10.495], [10.113, 4.796, 7.02], [2.876, 5.554, 6.726], [8.895, 7.682, 8.763], [10.027, 2.299, 10.311], [9.402, 6.849, 11.767], [4.954, 9.523, 10.543], [8.963, 8.366, 11.539], [3.418, 0.598, 11.742], [8.03, 8.326, 7.558], [3.144, 5.75, 11.0], [1.516, 6.285, 6.141], [6.075, 0.962, 11.933], [1.906, 1.121, 11.542], [4.183, 9.732, 8.057], [1.962, 2.709, 11.668], [0.881, 2.665, 5.925], [4.234, 6.1, 6.002], [9.174, 8.733, 9.963], [5.023, 6.886, 12.526], [2.813, 8.027, 9.694], [2.335, 6.454, 9.758], [3.01, 3.944, 6.532], [10.464, 6.344, 6.681], [6.355, 4.455, 5.318], [4.367, 0.51, 7.095], [0.394, 4.85, 12.447], [1.294, 0.709, 10.041], [6.257, 6.294, 9.175], [2.219, 2.569, 6.844], [7.271, 3.165, 5.732], [0.489, 1.877, 9.121], [5.315, 7.582, 9.035], [9.401, 7.14, 5.675], [5.075, 1.674, 7.998], [6.263, 7.033, 17.898], [9.124, 10.071, 23.484], [3.962, 7.248, 20.269], [3.388, 5.2, 18.782], [5.623, 8.608, 22.091], [9.29, 6.003, 19.835], [2.124, 0.831, 21.904], [2.124, 3.356, 22.092], [7.374, 0.865, 23.86], [6.957, 8.871, 17.338], [6.714, 3.121, 16.459], [7.468, 6.886, 20.239], [7.373, 7.489, 22.381], [3.872, 6.115, 23.852], [1.409, 10.347, 17.682], [2.198, 2.044, 16.081], [2.124, 10.073, 23.486], [3.875, 8.923, 23.912], [9.122, 0.825, 21.901], [5.647, 6.268, 19.596], [6.662, 9.613, 19.172], [0.378, 6.948, 15.664], [8.267, 1.189, 14.51], [4.025, 3.072, 16.6], [5.503, 0.472, 19.867], [3.874, 0.865, 23.856], [2.124, 8.606, 22.093], [4.918, 9.021, 17.175], [5.624, 6.082, 21.899], [0.059, 3.285, 18.508], [3.874, 2.24, 22.385], [9.124, 3.351, 22.096], [5.624, 4.824, 23.481], [7.371, 3.675, 23.911], [3.872, 7.492, 22.382], [7.314, 2.892, 18.532], [7.373, 8.923, 23.907], [2.248, 4.249, 12.866], [2.035, 2.484, 18.15], [0.375, 3.672, 23.911], [8.716, 4.248, 19.041], [5.625, 10.074, 23.484], [9.125, 8.602, 22.093], [0.371, 6.113, 23.861], [0.185, 8.85, 18.524], [9.071, 9.578, 17.329], [9.127, 6.075, 21.9], [1.888, 0.818, 19.742], [2.118, 6.08, 21.902], [3.874, 3.674, 23.91], [0.477, 9.979, 20.034], [2.139, 6.393, 19.756], [0.373, 7.486, 22.386], [3.622, 10.197, 19.154], [3.993, 3.339, 18.633], [0.486, 2.223, 20.19], [0.374, 8.922, 23.912], [7.373, 6.116, 23.852], [2.028, 7.913, 18.339], [2.123, 4.824, 23.484], [7.372, 2.238, 22.386], [0.626, 4.936, 19.668], [5.824, 4.305, 19.089], [0.374, 2.237, 22.385], [5.624, 3.357, 22.09], [6.964, 0.394, 16.554], [7.092, 1.898, 20.206], [0.282, 7.407, 20.226], [5.626, 0.831, 21.904], [9.124, 4.823, 23.484], [0.372, 0.863, 23.856], [5.442, 1.751, 18.281], [3.571, 0.546, 16.237], [3.129, 9.35, 17.308], [0.375, 4.638, 17.015], [0.21, 1.829, 16.069], [5.514, 1.641, 16.21], [8.26, 2.548, 11.999], [4.983, 7.177, 16.363], [9.204, 0.681, 16.127], [6.274, 7.986, 13.45], [7.322, 6.323, 13.748], [9.675, 6.906, 17.97], [7.062, 1.909, 13.258], [3.765, 2.093, 20.243], [7.362, 2.315, 9.637], [5.359, 5.554, 15.599], [5.427, 1.604, 14.389], [10.258, 10.038, 14.967], [1.173, 0.482, 12.874], [6.606, 8.332, 15.286], [3.779, 4.679, 15.133], [7.012, 5.066, 15.057], [2.765, 8.127, 15.84], [8.992, 1.957, 17.79], [6.858, 3.682, 13.816]]}, "structure_after_r2SCAN": {"cell_angstrom": [10.5, 10.5, 29.0], "elements": "O Si O O O O O O O O O O O Si Si Si O O Si Si O O O O Si Si O Si Si O Si O Si O O O O Si O Si Si O O O Si O O O O O Si O O O O O O O Si O Si O Si O O Si Si Si Si O O O O Hf O O O Hf O O O Hf O O Hf O O Hf Hf O O Hf O O O O Hf O O O O Hf Hf O Hf O Hf Hf O Hf O O O Hf O O Hf O O Hf O O O Hf Hf O Hf O O O O Hf Hf O O Hf O O O O O Hf O O O Ta O O Ta O Li Ta Ta O O Ta O O O O O O O Li Ta O O O", "tags": "100110001110111100110010000011100110110001111101011010011110000111001100121121222111221122211111122121222221211212221121221121112212211221112221111111111111111111111111", "positions_angstrom": [[7.355, 8.487, 12.021], [8.002, 7.991, 5.974], [7.133, 3.147, 7.345], [7.807, 6.645, 9.404], [0.767, 6.072, 10.136], [8.863, 3.274, 5.437], [6.727, 7.056, 5.587], [1.797, 2.548, 8.424], [1.224, 8.406, 13.634], [2.18, 3.182, 14.49], [8.406, 5.455, 16.016], [3.029, 1.208, 6.51], [9.616, 9.436, 12.462], [4.766, 10.388, 11.862], [10.114, 5.531, 11.191], [1.603, 7.278, 14.755], [7.755, 9.486, 5.312], [6.931, 1.698, 5.088], [4.597, 5.551, 11.62], [0.302, 9.737, 13.497], [6.109, 5.636, 7.72], [7.339, 0.576, 7.448], [8.954, 4.596, 10.477], [2.779, 5.827, 8.325], [5.842, 5.8, 6.133], [6.678, 1.872, 8.215], [9.803, 2.257, 7.893], [6.895, 0.259, 5.89], [4.217, 8.729, 9.32], [2.312, 5.955, 14.209], [9.854, 5.975, 16.541], [10.271, 7.116, 8.105], [10.006, 3.238, 6.574], [5.016, 9.475, 13.181], [4.255, 4.338, 12.599], [5.298, 10.439, 5.892], [5.697, 5.381, 10.416], [8.574, 3.012, 10.5], [10.113, 4.796, 7.02], [2.876, 5.554, 6.726], [8.895, 7.682, 8.763], [10.016, 2.346, 10.312], [9.4, 6.858, 11.78], [4.903, 9.498, 10.538], [8.906, 8.356, 11.53], [3.318, 0.524, 11.752], [8.03, 8.326, 7.558], [3.089, 5.741, 10.967], [1.516, 6.285, 6.141], [5.974, 0.982, 11.856], [1.837, 1.106, 11.516], [4.183, 9.732, 8.057], [1.951, 2.692, 11.615], [0.881, 2.665, 5.925], [4.234, 6.1, 6.002], [9.177, 8.728, 9.966], [4.912, 6.897, 12.466], [2.763, 8.034, 9.666], [2.29, 6.46, 9.736], [3.01, 3.944, 6.532], [10.464, 6.344, 6.681], [6.355, 4.455, 5.318], [4.367, 0.51, 7.095], [0.337, 4.802, 12.398], [1.226, 0.695, 10.015], [6.24, 6.298, 9.173], [2.219, 2.569, 6.844], [7.271, 3.165, 5.732], [0.471, 1.902, 9.118], [5.276, 7.567, 9.024], [9.401, 7.14, 5.675], [5.075, 1.674, 7.998], [6.003, 7.061, 17.83], [8.885, 10.075, 23.393], [3.719, 7.255, 20.187], [3.17, 5.192, 18.728], [5.385, 8.611, 21.999], [9.05, 6.007, 19.741], [1.885, 0.834, 21.813], [1.886, 3.36, 22.001], [7.135, 0.868, 23.768], [6.774, 8.873, 17.28], [6.496, 3.115, 16.375], [7.225, 6.876, 20.144], [7.134, 7.493, 22.289], [3.633, 6.119, 23.76], [1.222, 10.362, 17.59], [1.986, 2.026, 16.014], [1.885, 10.076, 23.394], [3.636, 8.927, 23.82], [8.883, 0.829, 21.81], [5.394, 6.262, 19.509], [6.478, 9.636, 19.105], [0.199, 6.959, 15.571], [8.122, 1.17, 14.465], [3.818, 3.063, 16.52], [5.299, 0.477, 19.789], [3.635, 0.869, 23.764], [1.885, 8.609, 22.002], [4.742, 9.089, 17.09], [5.386, 6.085, 21.808], [-0.151, 3.295, 18.411], [3.635, 2.244, 22.293], [8.885, 3.354, 22.004], [5.385, 4.828, 23.389], [7.132, 3.679, 23.819], [3.633, 7.495, 22.291], [7.09, 2.906, 18.449], [7.134, 8.927, 23.816], [2.192, 4.236, 12.823], [1.836, 2.491, 18.069], [0.136, 3.676, 23.819], [8.496, 4.256, 18.924], [5.386, 10.078, 23.393], [8.886, 8.606, 22.001], [0.132, 6.117, 23.769], [-0.012, 8.859, 18.453], [8.884, 9.593, 17.258], [8.888, 6.078, 21.808], [1.678, 0.837, 19.658], [1.879, 6.083, 21.81], [3.636, 3.678, 23.819], [0.288, 9.983, 19.956], [1.905, 6.39, 19.672], [0.134, 7.489, 22.294], [3.415, 10.199, 19.08], [3.783, 3.337, 18.545], [0.266, 2.225, 20.088], [0.136, 8.926, 23.82], [7.134, 6.12, 23.76], [1.826, 7.922, 18.263], [1.884, 4.827, 23.392], [7.134, 2.241, 22.294], [0.382, 4.938, 19.593], [5.604, 4.308, 18.994], [0.135, 2.241, 22.293], [5.385, 3.361, 21.998], [6.775, 0.394, 16.481], [6.861, 1.914, 20.124], [0.045, 7.416, 20.129], [5.388, 0.835, 21.812], [8.885, 4.826, 23.393], [0.133, 0.866, 23.764], [5.229, 1.742, 18.195], [3.375, 0.545, 16.149], [2.94, 9.349, 17.244], [0.214, 4.682, 16.956], [-0.009, 1.928, 16.08], [5.291, 1.605, 16.124], [8.214, 2.558, 11.999], [4.804, 7.239, 16.224], [9.028, 0.704, 16.097], [6.192, 7.95, 13.394], [7.174, 6.265, 13.696], [9.45, 6.924, 17.874], [6.949, 1.916, 13.194], [3.543, 2.1, 20.156], [7.353, 2.316, 9.634], [5.173, 5.561, 15.539], [5.293, 1.598, 14.308], [10.196, 10.109, 14.965], [1.056, 0.505, 12.837], [6.485, 8.285, 15.247], [3.541, 4.681, 15.24], [6.818, 5.026, 15.027], [2.615, 8.104, 15.787], [8.757, 1.933, 17.74], [6.695, 3.671, 13.746]]}, "run_times": ["melt and quench of 2 cells with the learned potential PET-MAD, 64 runs (168 atoms): 2,199 to 11,601 s each on 4 vCPUs (AMD EPYC, Intel Xeon).", "r²SCAN relaxation, 127 runs (168 atoms): 124 to 690 s each on 16 vCPUs (AMD EPYC, Intel Xeon).", "HSE06 single point, 4 runs (168 atoms): 436 to 1,161 s each on 16 vCPUs (AMD EPYC, Intel Xeon)."]}